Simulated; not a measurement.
{"formula": "Eu3NbO7", "space_group": "P-1", "property": "refractive index and optical absorption", "method": {"name": "r²SCAN by independent particles, moved to HSE06's gap, without excitons, local fields, phonons or spin–orbit coupling", "program": "dft", "known_error": "We have no test on magnets, and in our tests on 54 other crystals with direct gaps over 1.2 eV, it missed the refractive index measured below the gap by 3% on average."}, "notes": ["Spin–orbit coupling, which is left out, splits a partly filled f shell, and may change the gap and this spectrum markedly.", "The onsets share the error of HSE06's gap. We have no test on trivalent europium, whose empty 4f level may set the gap, and in our tests on three chalcogenides of divalent europium, whose gaps start from 4f levels, HSE06 was 1 to 1.5 eV narrower than the measured gap.", "Coordinates of k are in the reciprocal axes of the conventional cell.", "The remaining notes are on the crystal's structure and ground state.", "r²SCAN puts Eu's filled 4f levels too high, which narrows the gap of a compound of divalent Eu or closes it, and its volume can be 5% too small. It also binds trivalent Eu too weakly, by about 0.6 eV for each Eu atom beyond its usual error, in our test against measurement.", "Beside the open 4f shell of trivalent Ce, Eu or Yb, the gap in r²SCAN usually opens at the 4f levels, and was 4 to 8 times too narrow in our tests on five oxides.", "r²SCAN can choose the wrong magnetic order, or give one to a crystal that really has none."], "caution": "Some of these results are doubtful; see the notes after them.", "structure": {"cell": {"a": 6.464, "b": 6.485, "c": 7.678, "alpha": 72.84, "beta": 89.9, "gamma": 82.62}, "sites": [["Eu", "2i", 0.2525, 0.4714, 0.3842], ["Eu", "2i", 0.2594, 0.4686, 0.8818], ["Eu", "2i", 0.4588, 0.9942, 0.2513], ["Nb", "1a", 0, 0, 0], ["Nb", "1b", 0, 0, 0.5], ["O", "2i", 0.0764, 0.6702, 0.6006], ["O", "2i", 0.0789, 0.6762, 0.0611], ["O", "2i", 0.0766, 0.9648, 0.2597], ["O", "2i", 0.2852, 0.0691, 0.5143], ["O", "2i", 0.2866, 0.0693, 0.9518], ["O", "2i", 0.4416, 0.3503, 0.1634], ["O", "2i", 0.4579, 0.3635, 0.659]], "relaxed_in": "r²SCAN", "starting_structure": "a guess, made by putting other elements into another crystal's structure, and relaxing or resizing it with learned potentials"}, "values": {"refractive_index_at_long_wavelengths": 2.12, "electronic_permittivity": 4.48, "refractive_index_at_589_nm": 2.2, "refractive_index_at_589_nm_by_polarisation": {"along c": 2.12, "at 34° from a": 2.15, "at 31° from b": 2.33}, "birefringence_at_long_wavelengths": 0.158, "birefringence_at_589_nm": 0.213, "abbe_number": 13, "onset_of_direct_absorption_at_1_per_μm_eV": 3.11, "onset_above_band_gap_eV": 0.02, "onset_of_direct_absorption_at_10_per_μm_eV": 3.14, "direct_absorption_at_589_nm_per_μm": 0, "efficiency_of_an_ideal_solar_cell_0.5_μm_thick_by_direct_absorption_percent": 3.3}, "ground_state": {"method": "r²SCAN", "program": "dft", "energy_above_hull_meV_per_atom": 0, "magnetic_order": "ferromagnetic"}, "notes_on_the_results": {"notes": ["Every transition is moved up by 2.83 eV, which makes the least direct gap 3.11 eV, as in HSE06. That is also its band gap, to within 0.02 eV.", "The transition across r²SCAN's least direct gap, at the zone-boundary point k = (0.5, 0.5, 0), is forbidden or nearly so: its Kane energy 2|p|²/m is under 0.01 eV. No transition at that point up to 3.0 eV higher has a mean Kane energy of 1 eV. But absorption is strong just above that gap, so the transition across the least direct gap doesn't describe the edge.", "The polarisations' onsets lie close together: their spread, from where one reaches 1 per μm to where all do, is 0.04 eV.", "Up to 10 eV, the mean ε₂, smoothed by 0.1 eV, has peaks of 2.5 at 3.3 eV and 4.2 at 7.9 eV.", "Sunlight (AM1.5G) offers 1.4 mA/cm² above the band gap of 3.10 eV, of which a film 500 nm thick on a mirror, with no reflection at its front, absorbs 1.3. With only the radiative loss of a perfect absorber with that gap, a film's efficiency would be 3.3%. That is as uncertain as the absorption near the edge.", "The shift exceeds the gap that it corrects, so the strength of the absorption near the edge is uncertain. Where that absorption is strong, the index is uncertain too, even at long wavelengths. In a magnet one shift for all transitions is crude, and those within an ion's own shell, which colour many such crystals, are missing. r²SCAN misplaces the f levels of Eu, so the transitions from or to them are unreliable.", "The remaining notes are on the crystal's structure and ground state.", "Its Eu has a moment of about 6 μB, which marks it as trivalent, or nearly so. The real trivalent ion has no moment in its ground state, since its orbital moment, which is left out here, cancels its spin. r²SCAN also puts its one empty majority-spin 4f level at or just above the Fermi level, which closes any real gap or makes it far too narrow."]}, "run_times": {"this_property": ["HSE06 single point with band energies (22 atoms, 24 k-points, bands at 5 k-points, spin-polarised): 95 s on 16 vCPUs (Intel Xeon).", "r²SCAN single point with independent-particle optics (22 atoms, 144 k-points, 72-point k-mesh for the optics, 272 bands, k·p interpolation between the k-points, spin-polarised): 84 s on 16 vCPUs (AMD EPYC).", "r²SCAN single point with independent-particle optics (22 atoms, 144 k-points, 1 k-point for the optics, 108 empty bands, spin-polarised): 12 min on 16 vCPUs (Intel Xeon).", "Together these used 4.0 vCPU-hours."]}}